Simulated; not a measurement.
{"formula": "Cu2CdGeTeSe3", "space_group": "Cm", "property": "point defect", "of": {"defect": "Se vacancy", "site": ["Se", "4b", 0.3545, 0.2704, 0.2157]}, "method": {"name": "r²SCAN+rVV10 supercell at one k-point, searched from several starting structures in PBEsol, corrected for its size, and set against HSE06's band edges", "program": "VASP 6.6.1, with our DFT code for the band edges and the permittivity, and pydefect 0.10.1 for the correction", "known_error": "Seven anion vacancies' levels were 0.6 eV from measured ones on average; formation energies were 0.5 eV off for Schottky and Frenkel pairs, nearly all in halides, and a like calculation of neutral oxygen vacancies was 0.8 eV off."}, "notes": ["The remaining notes are on the crystal's structure and ground state.", "The ground state's two gaps alone don't show whether spin–orbit coupling has inverted the bands.", "r²SCAN+rVV10 puts Cu's and Ag's filled d levels too high, so such a compound's gap is typically 0.6 to 1.1 eV too narrow, and can close."], "caution": "Some of these results are doubtful; see the notes after them.", "structure": {"cell": {"a": 8.29, "b": 8.259, "c": 6.937, "beta": 125.91}, "sites": [["Cu", "4b", 0, 0.2365, 0], ["Cd", "2a", 0.4921, 0, 0.4749], ["Ge", "2a", 0.978, 0, 0.4824], ["Te", "2a", 0.3632, 0, 0.7678], ["Se", "2a", 0.8868, 0, 0.7536], ["Se", "4b", 0.3545, 0.2704, 0.2157]], "relaxed_in": "r²SCAN+rVV10", "starting_structure": "a calculated one from the Open Quantum Materials Database"}, "values": {"host_band_gap_eV": 0.8, "stable_charges": [0], "further_charges_may_be_stable": true, "transition_levels": [], "formation_energy_with_fermi_level_at_valence_band_top_eV": {"0": 1.71}, "formation_energy_with_fermi_level_in_mid_gap_eV": 1.71, "growth_for_these_energies": {"favours_the_defect": "most", "chemical_potentials_from_elements_at_0_K_eV": {"Se": -0.51}, "in_equilibrium_with": ["the phases into which the crystal would decompose, in its place", "elemental Ge", "solid GeTe from Alexandria", "solid Cu₅Ge₂Se₇ (structure by analogy)", "solid Cu₃GeTe₄ (structure by analogy)"]}, "opposite_growth": {"chemical_potentials_from_elements_at_0_K_eV": {"Se": -0.45}, "in_equilibrium_with": ["the phases into which the crystal would decompose, in its place", "solid CdSe from the Materials Project", "solid GeTe from Alexandria", "solid Cu₅Ge₂Se₇ (structure by analogy)", "solid Cu₃GeTe₄ (structure by analogy)", "solid Cd₂GeSe₄ (structure by analogy)"], "adds_to_formation_energy_eV": 0.06}}, "ground_state": {"method": "r²SCAN+rVV10", "program": "our DFT code", "energy_above_hull_meV_per_atom": 17, "magnetic_order": "none"}, "notes_on_the_results": {"notes": ["Charges from +2 to 0 were calculated, in a supercell of 48 atoms whose images lie 10.8 Å apart. There, at one mean-value k-point, away from Γ, VASP relaxed seven defect structures with PBEsol, and then, with r²SCAN+rVV10, the best at each charge that the defect held. A relaxation stops, often at its first step in the second functional, once it is predicted to gain under 4 meV more in the first or 8 meV in the second, and that gain is counted. One that runs out of steps may have up to 50 meV left. The size correction (after Kumagai and Oba) uses a static permittivity of 12.7 to 13.5 by axis, from our DFT code's perturbation theory with r²SCAN. That functional gives this crystal a direct gap of only 0.16 eV, so the permittivity is a rough one, from a coarse k-mesh that avoids the points of high symmetry. Of two sites it is on the one that is lowest at a charge of +2, by 0.06 eV in PBEsol. Its other charges were started only there, and on another site its levels may differ.", "Aligned by the mean electrostatic potential, HSE06's valence-band top lies 0.48 eV below r²SCAN+rVV10's, and its conduction-band bottom 0.17 eV above r²SCAN+rVV10's, whose gap is 0.15 eV with the supercell's settings. These values leave out spin–orbit coupling, which narrows the ground state's gap by 0.07 eV. Unless it is said below, a deep level stays put while those edges move, so its depth changes by that edge's shift.", "The defect is neutral at every Fermi level, with no level in the gap.", "At a charge of 0, its 2 nearest Cu (at first 2.41 Å away) move about 0.65 Å outwards, its nearest Ge (at first 2.42 Å away) moves about 0.5 Å inwards, and its nearest Cd (at first 2.67 Å away) moves about 0.5 Å outwards.", "These energies put the crystal 17 meV per atom above its competing phases of other formulas, which is within the functional's error, so it is taken as level with them, which narrows the chemical potentials' range or fixes them.", "No run was made at a negative charge, since the search stops where PBEsol shows no level of the defect's own for more electrons, so such a state isn't ruled out."]}, "run_times": {"this_property": ["Our DFT code, r²SCAN single point, 2 runs (8 atoms): 12 s (60 k-points) and 26 s (200 k-points) on 4 vCPUs (AMD EPYC).", "Our DFT code, r²SCAN single point with band energies (8 atoms, 128 k-points, bands at 172 k-points): 19 s on 16 vCPUs (AMD EPYC).", "Our DFT code, r²SCAN single point with band energies (8 atoms, 128 k-points, bands at 15 k-points): 20 s on 4 vCPUs (AMD EPYC).", "Our DFT code, HSE06 single point with band energies, 2 runs (8 atoms, 75 k-points): 2.6 min (bands at 5 k-points) and 2.8 min (bands at 3 k-points) on 16 vCPUs (AMD EPYC).", "Our DFT code, HSE06 single point (8 atoms, 75 k-points): 73 s on 16 vCPUs (AMD EPYC).", "Our DFT code, r²SCAN single point with band energies (8 atoms, 100 k-points, bands at 4 k-points): 16 s on 4 vCPUs (AMD EPYC).", "Our DFT code, r²SCAN DFPT permittivity and Born charges with their ground state (8 atoms, 45 k-points): 3.2 min on 16 vCPUs (AMD EPYC).", "Our DFT code, r²SCAN DFPT Γ-point phonons with their ground state (8 atoms, 45 k-points): 16 min on 16 vCPUs (AMD EPYC).", "pydefect, finite-size charge corrections, 4 runs: 2 to 3 s each on 4 vCPUs (AMD EPYC), summing to 9 s.", "Its runs, timed or not, include those on the perfect crystal, and any on an element, but not those behind its hull of competing phases."]}}